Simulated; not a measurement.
{"formula": "FeRu4ZnGa2", "space_group": "P4/mmm", "property": "altermagnetism and spin splitting", "method": {"name": "r²SCAN", "program": "dft", "known_error": "Its classing of a given order agreed with a second analysis for all 137 antiferromagnets in our tests, so it is as sure as the calculated order and structure."}, "notes": ["In the calculated order, spins are opposed in half of the Fe–Fe pairs at 4.21 Å and in all at 5.95 Å. The real crystal's pattern can be another.", "The remaining notes are on the crystal's structure and ground state.", "r²SCAN puts the magnetic metals Cr, Fe and Co too low in energy beside many of their compounds, so one that has been made can seem unstable, most of all where that element is among its competing phases.", "r²SCAN can give a metal moments that are too large, or that the real one lacks, and can choose the wrong order."], "values": {"is_altermagnet": false, "largest_spin_moment_within_a_sphere_μB": 2.96}, "structure": {"cell": {"a": 4.21, "c": 5.988}, "sites": [["Fe", "1a", 0, 0, 0], ["Ru", "4i", 0, 0.5, 0.2461], ["Zn", "1d", 0.5, 0.5, 0.5], ["Ga", "1b", 0, 0, 0.5], ["Ga", "1c", 0.5, 0.5, 0]], "relaxed_in": "r²SCAN", "starting_structure": "a calculated one from the Open Quantum Materials Database"}, "ground_state": {"method": "r²SCAN", "program": "dft", "energy_above_hull_meV_per_atom": 43, "magnetic_order": "antiferromagnetic"}, "notes_on_the_results": {"notes": ["It isn't an altermagnet, since a translation takes one spin's atoms to the other's, which makes the two spins' bands the same at every k-point. None of the orders that were searched is one."]}}